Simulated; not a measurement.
{"formula": "Fe2TiGa", "space_group": "Fm-3m", "property": "surface energy and work function", "of": {"face": "(1 1 0)", "termination": "Fe2TiGa, with Fe2TiGa at 2.11 Å beneath it as cut"}, "method": {"name": "r²SCAN on a slab", "program": "dft", "known_error": "In our r²SCAN tests on four faces of Fe and Ni, work functions were 0.25 to 1.0 eV too low, and Fe's mean surface energy matched measurement; other magnets' are untested."}, "notes": ["The slab was started in the crystal's magnetic order, and no other was tried at the face.", "The surface stress is rough: in our test on one face of a metal, it went from 0.8 to 1.9 N/m with the mesh and the thickness.", "The moments are sizes, for each element's outermost atoms, however deep those lie. Each is within a sphere whose radius is about 0.4 of its atom's shortest bond, so a change in that bond at the face changes the value by that alone.", "The cut breaks 15.9 Fe–Fe (2.98 Å), 15.9 Fe–Ga (2.58 Å), 15.9 Fe–Ti (2.58 Å) and 15.9 Ti–Ga (2.98 Å) bonds per nm², for the two new faces together.", "The slab is bare and stoichiometric. A learned potential (PET-OMat) chose its cut and starting positions, from which r²SCAN relaxed it. A reconstruction may have been missed, and no other thickness was tried.", "The remaining notes are on the crystal's structure and ground state.", "r²SCAN puts the magnetic metals Cr, Fe and Co too low in energy beside many of their compounds, so one that has been made can seem unstable, most of all where that element is among its competing phases.", "r²SCAN can give a metal moments that are too large, or that the real one lacks, and can choose the wrong order."], "caution": "The crystal's structure or ground state is in some doubt; see the notes after the results.", "values": {"surface_energy_J_per_m2": 1.79, "work_function_eV": 4.35, "tensile_surface_stress_averaged_over_directions_N_per_m": 1.4, "outer_atoms_move_out_from_slab_middle_A": {"Fe": -0.14, "Ti": 0.01, "Ga": 0.04}, "moment_within_spheres_of_topmost_atoms_μB": {"Fe": 2.67, "Ti": 1.12}, "their_moment_within_spheres_in_the_crystal_μB": {"Fe": 2.56, "Ti": 0.93}}, "structure": {"cell": {"a": 5.962}, "sites": [["Fe", "8c", 0.25, 0.25, 0.25], ["Ti", "4a", 0, 0, 0], ["Ga", "4b", 0.5, 0.5, 0.5]], "relaxed_in": "r²SCAN", "starting_structure": "a measured one from the Crystallography Open Database", "slab": {"atoms": 20, "thickness_A": 10.5, "surface_cell": {"a": 4.22, "b": 5.96, "gamma": 90.0}}}, "ground_state": {"method": "r²SCAN", "program": "dft", "energy_above_hull_meV_per_atom": 103, "magnetic_order": "ferrimagnetic"}, "notes_on_the_results": {"notes": ["The remaining notes are on the crystal's structure and ground state.", "Its volume ends 6% larger than in the measured structure from which it began, which is beyond the usual error."]}, "run_times": {"this_property": ["The learned potential PET-OMat, first guess at the structure, which DFT may not use (4 atoms): 11 s on 4 vCPUs (AMD EPYC).", "The learned potential PET-OMat, screening and relaxations of candidate slabs, 4 runs (at most 96 atoms): from 16 s (1 face) to 56 s (7 faces) on 16 vCPUs, summing to 2.0 min.", "r²SCAN relaxation in a fixed cell, 3 runs (spin-polarised, cell with vacuum): from 22 s (12 atoms, 81 k-points, 5 steps) to 43 s (20 atoms, 63 k-points, 4 steps) on 16 vCPUs (AMD EPYC), summing to 93 s.", "r²SCAN single point, 3 runs (spin-polarised, cell with vacuum): from 26 s (16 atoms, 169 k-points) to 55 s (20 atoms, 130 k-points) on 16 vCPUs (AMD EPYC), summing to 1.9 min.", "r²SCAN single point, 3 runs (4 atoms, spin-polarised): from 42 s (3,718 k-points) to 2.3 min (4,030 k-points) on 4 vCPUs (Intel Xeon 6975P-C), summing to 3.9 min.", "Together these used 1.7 vCPU-hours.", "These runs were for 3 cuts of its faces together."]}}